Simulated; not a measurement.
{"formula": "InGaS2", "space_group": "I4/mcm", "property": "refractive index and optical absorption", "method": {"name": "r²SCAN by independent particles, moved to HSE06's gap, without excitons, local fields, phonons or spin–orbit coupling", "program": "dft", "known_error": "In our tests on 54 crystals with direct gaps over 1.2 eV, it missed the refractive index measured below the gap by 3% on average, while Abbe numbers were about a quarter too high, and absorption near the edge was often only half the measured."}, "notes": ["Coordinates of k are in the reciprocal axes of the conventional cell."], "caution": "Some of these results are doubtful; see the notes after them.", "values": {"refractive_index_at_long_wavelengths": 3.04, "electronic_permittivity": 9.23, "refractive_index_at_589_nm": 2.93, "refractive_index_at_589_nm_by_polarisation": {"across c": 3.11, "along c": 3.01}, "birefringence_at_long_wavelengths": 0.829, "birefringence_at_589_nm": 0.097, "abbe_number": null, "onset_of_direct_absorption_at_1_per_μm_eV": 1.52, "onset_above_band_gap_eV": 1.05, "onset_of_direct_absorption_at_10_per_μm_eV": 1.6, "direct_absorption_at_589_nm_per_μm": 16, "efficiency_of_an_ideal_solar_cell_0.5_μm_thick_by_direct_absorption_percent": 5.2}, "structure": {"cell": {"a": 7.855, "c": 6.088}, "sites": [["In", "4a", 0, 0, 0.25], ["Ga", "4b", 0, 0.5, 0.25], ["S", "8h", 0.1553, 0.6553, 0]], "relaxed_in": "r²SCAN", "starting_structure": "a calculated one from the Alexandria database"}, "ground_state": {"method": "r²SCAN", "program": "dft", "energy_above_hull_meV_per_atom": 95, "magnetic_order": "none"}, "notes_on_the_results": {"notes": ["Every transition is moved up by 0.29 eV, which makes the least direct gap 0.58 eV, as in HSE06. The band gap in HSE06 is 0.47 eV, and without phonons nothing is absorbed between the two.", "The transition across r²SCAN's least direct gap, at the zone-boundary point k = (1, 0, 0), is forbidden or nearly so: its Kane energy 2|p|²/m is under 0.01 eV. The first transition at that point whose mean Kane energy is 1 eV or more lies 1.11 eV higher.", "Direct absorption that is under 1 per μm, but can still matter in a thick piece, begins at the least direct gap of 0.58 eV.", "Some polarisation reaches 1 per μm at 1.50 eV, and at 1.95 eV all of them do, a spread of 0.45 eV. By axis, it is first reached at 1.95 eV across c and 1.50 eV along c.", "Up to 8 eV, the mean ε₂, smoothed by 0.1 eV, has peaks of 7.5 at 1.7 eV, 8.1 at 3.9 eV and 12 at 5.2 eV.", "Light of 589 nm lies above the direct gap, so the index there is the real part of a complex one, which we haven't tested and which can change fast with the wavelength. The mean index rises by 0.0071 from 656 to 486 nm, for an Abbe number of 270.9, which doesn't count, since the crystal absorbs at or near those wavelengths.", "Sunlight (AM1.5G) offers 66.8 mA/cm² above the band gap of 0.47 eV, of which a film 500 nm thick on a mirror, with no reflection at its front, absorbs 29.1 by direct transitions. With only the radiative loss of a perfect absorber with that gap, a film's efficiency would be 5.2%. That is as uncertain as the absorption near the edge.", "The shift exceeds the gap that it corrects, so the strength of the absorption near the edge is uncertain.", "The onsets share the error of HSE06's gap. In our tests on 27 semiconductors to which it gave under 1 eV, HSE06 missed the measured gap by 0.2 eV on average.", "The remaining notes are on the crystal's structure and ground state.", "Another structure of this formula, one from Alexandria in space group I4/mcm too but with its atoms arranged differently, lies 76 meV per atom below the crystal.", "In r²SCAN, a gap as narrow as this crystal's is often half the real one, or less."]}, "run_times": {"this_property": ["HSE06 single point with band energies, 2 runs (8 atoms, 5×5×5 k-mesh): 10 s (bands at 3 k-points) and 22 s (bands at 4 k-points) on 16 vCPUs.", "r²SCAN single point with independent-particle optics (8 atoms, 192 k-points, 48-point k-mesh for the optics, 74 bands, k·p interpolation between the k-points): 21 s on 4 vCPUs (Intel Xeon).", "r²SCAN single point with independent-particle optics (8 atoms, 192 k-points, 1 k-point for the optics, 11 empty bands): 7 s on 4 vCPUs (Intel Xeon).", "Together these used 10 vCPU-minutes."]}}